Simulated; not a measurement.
{"formula": "BaZn3Sb3", "space_group": "P6_3/m", "property": "plasma frequency and Fermi velocity", "method": {"name": "r²SCAN+rVV10", "program": "The DFT code and BoltzTraP2 26.3.1", "known_error": "In our tests on 28 metals, its plasma frequencies missed the measured ones by 13% in the median and were mostly too high, most of all in the magnets Fe and FeSn, at 1.7 and 2.6 times the measured."}, "notes": ["BoltzTraP2 interpolated the bands from 435 irreducible k-points. The sums over the Fermi surface are at 300 K, without spin–orbit coupling. The plasma frequency is Drude's, unscreened. All electrons are taken to have one mean free path λ, which isn't calculated. Correlations that make electrons heavier are left out."], "values": {"plasma_frequency_eV": 2.21, "rms_fermi_velocity_1e5_m_per_s": 3.91, "resistivity_times_mean_free_path_1e-16_ohm_m2": 40.8, "lowest_plasma_frequency_eV": 2.01, "highest_plasma_frequency_eV": 2.56, "resistivity_times_mean_free_path_along_best_axis_1e-16_ohm_m2": 29.3, "resistivity_times_mean_free_path_along_worst_axis_1e-16_ohm_m2": 50.8}, "structure": {"cell": {"a": 10.4, "c": 4.574}, "sites": [["Ba", "2c", "1/3", "2/3", 0.25], ["Zn", "6h", 0.4044, 0.0625, 0.25], ["Sb", "6h", 0.3975, 0.3144, 0.25]], "relaxed_in": "r²SCAN+rVV10", "starting_structure": "a calculated one from the Alexandria database"}, "ground_state": {"method": "r²SCAN+rVV10", "program": "dft", "energy_above_hull_meV_per_atom": 103, "magnetic_order": "none"}, "notes_on_the_results": {"notes": ["The plasma frequency is 2.01 eV in the ab plane and 2.56 along c, with a root mean square of 2.21. On their own k-mesh, these sums have 0.37 states per eV and atom at the Fermi level.", "The resistivity times λ is 50.8 × 10⁻¹⁶ Ω m² in the ab plane and 29.3 along c, with a harmonic mean of 40.8."]}, "run_times": {"this_property": ["r²SCAN+rVV10 single point with band energies, 7 runs (14 atoms, 144 k-points): from 10 s (bands at 72 k-points) to 47 s (bands at 320 k-points) on 16 vCPUs, summing to 2.9 min.", "BoltzTraP2, band interpolation and Boltzmann transport, 4 runs (14 atoms, 6 bands): from 2 s (30 irreducible k-points) to 3 s (435 irreducible k-points) on 4 vCPUs (Intel Xeon), summing to 10 s.", "Together these used 48 vCPU-minutes."]}}